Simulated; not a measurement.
{"formula": "SiC", "space_group": "F-43m", "property": "a dopant's or impurity's charge states, levels and formation energy", "of": {"defect": "Nb on C's site"}, "series": ["Guests on C's site in SiC (F-43m)", "Nb on C's site in different crystals"], "results": {"r²SCAN": {"method": {"name": "r²SCAN supercell at one k-point, searched from several starting structures in PBEsol, corrected for its size, and set against HSE06's band edges, with the energies of the states that are stable or nearly so from a larger supercell of 144 atoms", "program": "VASP 6.6.1 for the supercells and the alignment of the band edges, and our DFT code for the host's permittivities, gap in HSE06 and competing phases, with our own scripts for the search, the relaxations and the size correction", "known_error": "As it's run here, against 33 measured levels of 4d and 5d metals on a site (21 in Si or Ge), this method was 0.18 eV off on average, or 14% of the gap (35% at worst), and mostly too high, where guessing mid-gap is 26% off. Any that it didn't find in the gap (5) count as at its edge. That passed our mark. The tests of the method as it's run here weren't blind: the calculation, and our rules for which values count, were refined after results on those cases had been seen, though nothing was fitted to them. Formation energies were checked only for 8 interstitial 3d metals in Si, and were 0.43 eV (16%) from measured ones on average, and mostly too low.", "formation_energies": "They are VASP's, all lowered by 0.04 eV, which is our DFT code's difference from it on single points at a charge of +1, each with its own elements. That is because VASP's PAW files here are lighter."}, "values": {"host_band_gap_in_HSE06_eV": 2.23, "stable_charges": [3, 2, 1, 0], "transition_levels": [{"charges": "+3/+2", "above_valence_band_eV": 0.67, "below_conduction_band_eV": 1.56}, {"charges": "+2/+1", "above_valence_band_eV": 0.86, "below_conduction_band_eV": 1.37}, {"charges": "+1/0", "rests_on": "a hydrogen-like model with r²SCAN's band mass", "above_valence_band_eV": 2.19, "below_conduction_band_eV": 0.04, "kind": "shallow donor"}], "formation_energy_with_fermi_level_at_valence_band_top_eV": {"+4": 6.27, "+3": 5.7, "+2": 6.37, "+1": 7.23, "0": 9.41, "-1": 12.1}, "formation_energy_with_fermi_level_in_mid_gap_eV": 8.34, "growth_for_these_energies": {"favours_the_defect": "most", "chemical_potentials_from_elements_at_0_K_eV": {"Nb": -1.08, "C": -0.33}, "in_equilibrium_with": ["solid NbSi₂ from the Materials Project", "solid Nb₁₀Si₆C (structure by analogy)"]}, "unpaired_electrons": {"+3": 0, "+2": 1, "+1": 0}, "capture_of_a_carrier": {"charge_before": 2, "captures": "electron", "zero_phonon_line_eV": 1.37, "relaxation_energy_eV": 0.39, "mean_phonon_energy_meV": 56, "huang_rhys_factor": 6.9, "classical_barrier_to_nonradiative_capture_eV": 0.63, "emission_peak_if_radiative_eV": 0.98, "emission_width_at_300_K_eV": 0.39}}, "bader_charges": {"method": "Bader's partition of r²SCAN's density in our DFT code, on VASP's structures and spins, in units of e. They are usually much smaller than formal charges.", "by_the_cell's_charge": {"+3": {"guest": 0.96, "atom_that_it_replaces": -2.89, "nearest_neighbours": [{"element": "Si", "count": 3, "mean_charge": 2.18, "in_the_perfect_crystal": 2.89}, {"element": "C", "count": 3, "mean_charge": -2.58, "in_the_perfect_crystal": -2.89}]}, "+2": {"guest": 0.53, "atom_that_it_replaces": -2.89, "nearest_neighbours": [{"element": "Si", "count": 5, "mean_charge": 2.53, "in_the_perfect_crystal": 2.89}, {"element": "C", "count": 3, "mean_charge": -2.74, "in_the_perfect_crystal": -2.89}]}, "+1": {"guest": 0.18, "atom_that_it_replaces": -2.89, "nearest_neighbours": [{"element": "Si", "count": 4, "mean_charge": 2.22, "in_the_perfect_crystal": 2.89}, {"element": "C", "count": 3, "mean_charge": -2.83, "in_the_perfect_crystal": -2.89}]}}}, "second_code": {"method": "Our DFT code repeated the stable states in r²SCAN as single points on VASP's structures and spins, with its own PAW files and its own energies of the elements. It then searched each for a lower electronic state, with the spin free and the atoms held. The structures, the band edges, any change in a larger supercell and any hydrogen-like estimate are taken from the first calculation, so those aren't checked.", "levels_above_valence_band": {"(+3/+2)": {"VASP_eV": 0.67, "dft_eV": 0.68, "difference_as_percent_of_the_gap": 0.3}, "(+2/+1)": {"VASP_eV": 0.86, "dft_eV": 0.87, "difference_as_percent_of_the_gap": 0.4}}, "formation_energy_from_the_elements_in_mid_gap": {"VASP_eV": 7.62, "dft_eV": 7.59, "difference_as_percent": -0.5}, "search_by_charge": {"+3": "It found no state more than 0.05 eV lower.", "+2": "It found no state more than 0.05 eV lower.", "+1": "It found no state more than 0.05 eV lower."}}, "g0w0": {"method": "Our DFT code ran G₀W₀ from r²SCAN, without spin–orbit coupling, on the host's own cell, with a k-mesh of 6×6×6, and on the defect's closed shells, with the supercell's 72 sites and one k-point. A closed shell's quasiparticle gives the level with the atoms held, and our own code corrects that for the cell's size, taking its charge as a point. VASP's energy of the relaxation that follows is added where an electron leaves, and subtracted where one arrives. A level that takes several electrons at once is the mean of its steps. These levels weren't converged in the cell's size or checked against measurements, and a d or f level can depend strongly on the functional from which G₀W₀ starts.", "host's_gap_eV": 2.59, "levels": {"(+3/+2)": {"r²SCAN's_level_as_percent_of_HSE06's_gap": 30, "G₀W₀'s_level_above_its_valence_band_eV": 0.62, "as_percent_of_its_gap": 24, "steps": [{"from_charge": 3, "to_charge": 2, "G₀W₀'s_level_with_the_atoms_held_eV": 1.11, "r²SCAN's_relaxation_energy_eV": 0.52, "change_in_a_larger_supercell_eV": 0.03}]}, "(+2/+1)": {"r²SCAN's_level_as_percent_of_HSE06's_gap": 39, "G₀W₀'s_level_above_its_valence_band_eV": 0.89, "as_percent_of_its_gap": 34, "steps": [{"from_charge": 1, "to_charge": 2, "G₀W₀'s_level_with_the_atoms_held_eV": 0.43, "r²SCAN's_relaxation_energy_eV": 0.4, "change_in_a_larger_supercell_eV": 0.06}]}}}}, "HSE06": {"method": {"name": "HSE06 supercell at one k-point, with the atoms relaxed from where r²SCAN left them after a search in PBEsol, and corrected for its size, with r²SCAN's changes of energy in a larger supercell of 144 atoms", "program": "Our DFT code, after the semilocal runs in VASP 6.6.1, with our own scripts for the search, the relaxations and the size correction", "known_error": "As it's run here, against 33 measured levels of 4d and 5d metals on a site (21 in Si or Ge), this method was 0.12 eV off on average, or 10% of the gap (32% at worst), and mostly too high, where guessing mid-gap is 26% off. Any that it didn't find in the gap (6) count as at its edge. That passed our mark. The tests of the method as it's run here weren't blind: the calculation, and our rules for which values count, were refined after results on those cases had been seen, though nothing was fitted to them."}, "values": {"host_band_gap_eV": 2.23, "stable_charges": [3, 2, 1, 0], "transition_levels": [{"charges": "+3/+2", "above_valence_band_eV": 0.58, "below_conduction_band_eV": 1.65}, {"charges": "+2/+1", "above_valence_band_eV": 0.73, "below_conduction_band_eV": 1.5}, {"charges": "+1/0", "rests_on": "a hydrogen-like model with r²SCAN's band mass", "above_valence_band_eV": 2.19, "below_conduction_band_eV": 0.04, "kind": "shallow donor"}], "capture_of_a_carrier": {"charge_before": 2, "captures": "electron", "zero_phonon_line_eV": 1.5, "relaxation_energy_eV": 0.42, "mean_phonon_energy_meV": 58, "huang_rhys_factor": 7.3, "classical_barrier_to_nonradiative_capture_eV": 0.68, "emission_peak_if_radiative_eV": 1.07, "emission_width_at_300_K_eV": 0.41}}}, "DD-RSH-CAM": {"method": {"name": "DD-RSH-CAM supercell at one k-point, with the atoms relaxed from where r²SCAN left them after a search in PBEsol, and corrected for its size, with r²SCAN's changes of energy in a larger supercell of 144 atoms", "program": "Our DFT code, after the semilocal runs in VASP 6.6.1, with our own scripts for the search, the relaxations and the size correction", "known_error": "As it's run here, against 31 measured levels of 4d and 5d metals on a site (21 in Si or Ge), this method was 0.17 eV off on average, or 13% of the gap (32% at worst), and mostly too high, where guessing mid-gap is 25% off. Any that it didn't find in the gap (6) count as at its edge. That passed our mark. It gave no value for 2 more. The tests of the method as it's run here weren't blind: the calculation, and our rules for which values count, were refined after results on those cases had been seen, though nothing was fitted to them."}, "values": {"host_band_gap_eV": 2.44, "stable_charges": [3, 2, 1, 0], "transition_levels": [{"charges": "+3/+2", "above_valence_band_eV": 0.72, "below_conduction_band_eV": 1.73}, {"charges": "+2/+1", "above_valence_band_eV": 0.86, "below_conduction_band_eV": 1.58}, {"charges": "+1/0", "above_valence_band_eV": 2.39, "below_conduction_band_eV": 0.05, "doubt": "One of its states may have a widely spread carrier, so it is less sure"}], "capture_of_a_carrier": {"charge_before": 2, "captures": "electron", "zero_phonon_line_eV": 1.58, "relaxation_energy_eV": 0.42, "mean_phonon_energy_meV": 57, "huang_rhys_factor": 7.5, "classical_barrier_to_nonradiative_capture_eV": 0.8, "emission_peak_if_radiative_eV": 1.16, "emission_width_at_300_K_eV": 0.41}}}}, "agreement": "The functionals r²SCAN, HSE06 and DD-RSH-CAM agree that this defect can turn positive (a donor level), and that it is stable at a charge of +3, +2, +1 and 0. A level counts here however deep it is, and needn't dope the crystal. Of the levels that can be compared, (+2/+1) differs most: r²SCAN, HSE06 and DD-RSH-CAM put it 39%, 33% and 35% of the way up their gaps, and differ by 6% of the gap. These results aren't independent: the hybrids start from r²SCAN's structures and spins, or from each other's, and try no other charge, and r²SCAN takes HSE06's band edges.", "formation_energy_from_the_elements_in_mid_gap": {"about": "The guest comes from its element at 0 K, and any atom that it replaces returns to its own, so no compound limits their chemical potentials. The Fermi level is in the middle of HSE06's gap, and each method has its own lowest charge there. The elements have r²SCAN's structures and magnetic orders in each method, but for weak moments and moves worth under 0.05 eV, and any change that r²SCAN found in a larger supercell is added in each. Unless it's noted otherwise, the r²SCAN and rev-vdW-DF2 values are VASP's, shifted by our DFT code's difference from it on single points in r²SCAN. The HSE06 value comes from the same code and supercells as its levels, with no dispersion forces. The rev-vdW-DF2 value comes from single points in VASP on r²SCAN's structures and spins, at each charge within 0.5 eV of the lowest in r²SCAN. HSE06's and rev-vdW-DF2's formation energies haven't been checked against measurements. HSE06's value rests on elemental Nb, and a hybrid is poorly suited to a metal with partly filled d bands.", "r²SCAN": {"program": "VASP, shifted towards our DFT code", "charge": 1, "energy_eV": 7.59}, "HSE06": {"program": "our DFT code", "charge": 1, "energy_eV": 7.36, "by_charge_with_fermi_level_at_valence_band_top_eV": {"+3": 4.93, "+2": 5.51, "+1": 6.24}}, "rev-vdW-DF2": {"program": "VASP, shifted towards our DFT code", "charge": 1, "energy_eV": 7.34}, "agreement": {"on_the_sign": "they agree", "spread_eV": 0.25, "spread_as_percent_of_the_mean_size": 3}}, "explaining_quantities": {"about": "These are for the first supercell, and the charges that came out stable, except those whose energy is only an estimate. Each functional relaxes from the last one's structure, and stops once it's predicted to gain under 8 meV more (16 in r²SCAN, after its first step), so distances may be a few hundredths of an Å off its own minimum, or still the last one's. One k-point can split bonds that should be equal, by as much as 6% for a soft centre in a narrow gap, and so a splitting of that size doesn't show a real distortion. A guest's move off its site may be false too. Orbitals are Kohn–Sham ones at the supercell's one k-point, which misses the band edges, and count from that functional's own valence-band top with no correction for the cell's charge, so they aren't transition levels. The nearest atoms needn't all be bonded.", "host_band_edges_on_r²SCAN's_structure_with_the_mean_potentials_aligned": {"r²SCAN": {"valence_band_top_eV": 0.0, "conduction_band_bottom_eV": 1.72}, "HSE06": {"valence_band_top_eV": -0.49, "conduction_band_bottom_eV": 1.74}}, "host_static_permittivity_in_r²SCAN_principal_values": [9.9, 9.9, 9.9], "r²SCAN": {"moments_and_shares": "within VASP's atomic spheres", "nearest_atoms_of_the_replaced_atom_Å": {"Si": [1.89, 1.89, 1.89, 1.89]}, "by_charge": {"+3": {"nearest_atoms_Å": {"C": [2.14, 2.14, 2.14], "Si": [2.34, 2.34, 2.34, 2.65, 2.66, 2.66]}, "guest_off_its_site_Å": 1.34, "largest_move_of_a_host_atom_Å": 0.43, "the_cell's_moment_μB": 0, "highest_filled_orbital": {"eV": -0.01, "percent_on_the_guest": 33}, "lowest_empty_orbital": {"eV": 1.42, "percent_on_the_guest": 50}}, "+2": {"nearest_atoms_Å": {"C": [2.27, 2.27, 2.28], "Si": [2.31, 2.31, 2.33, 2.75, 2.77, 2.78]}, "guest_off_its_site_Å": 1.11, "largest_move_of_a_host_atom_Å": 0.49, "the_cell's_moment_μB": 1, "moment_on_the_guest_μB": 0.38, "highest_filled_orbital": {"eV": 0.57, "percent_on_the_guest": 48}, "lowest_empty_orbital": {"eV": 1.17, "percent_on_the_guest": 47}}, "+1": {"nearest_atoms_Å": {"Si": [2.29, 2.3, 2.3, 2.7, 2.85, 2.85, 2.86], "C": [2.38, 2.38, 2.39]}, "guest_off_its_site_Å": 0.95, "largest_move_of_a_host_atom_Å": 0.52, "the_cell's_moment_μB": 0, "highest_filled_orbital": {"eV": 0.54, "percent_on_the_guest": 46}, "lowest_empty_orbital": {"eV": 2.27, "percent_on_the_guest": 42}}}}, "HSE06": {"moments_and_shares": "Hirshfeld's and Voronoi's, in our DFT code", "nearest_atoms_of_the_replaced_atom_Å": {"Si": [1.89, 1.89, 1.89, 1.89]}, "by_charge": {"+3": {"nearest_atoms_Å": {"C": [2.11, 2.12, 2.12], "Si": [2.33, 2.33, 2.33]}, "guest_off_its_site_Å": 1.34, "largest_move_of_a_host_atom_Å": 0.42, "the_cell's_moment_μB": 0, "highest_filled_orbital": {"eV": 0.02, "percent_on_the_guest": 20}, "lowest_empty_orbital": {"eV": 2.07, "percent_on_the_guest": 24}}, "+2": {"nearest_atoms_Å": {"C": [2.25, 2.25, 2.26], "Si": [2.31, 2.31, 2.32, 2.73, 2.76, 2.76]}, "guest_off_its_site_Å": 1.13, "largest_move_of_a_host_atom_Å": 0.48, "the_cell's_moment_μB": 1, "moment_on_the_guest_μB": 0.4, "highest_filled_orbital": {"eV": 0.71, "percent_on_the_guest": 30}, "lowest_empty_orbital": {"eV": 1.81, "percent_on_the_guest": 25}}, "+1": {"nearest_atoms_Å": {"Si": [2.28, 2.29, 2.29, 2.71, 2.83, 2.84, 2.84], "C": [2.36, 2.36, 2.37]}, "guest_off_its_site_Å": 0.98, "largest_move_of_a_host_atom_Å": 0.5, "the_cell's_moment_μB": 0, "highest_filled_orbital": {"eV": 0.66, "percent_on_the_guest": 28}, "lowest_empty_orbital": {"eV": 2.82, "percent_on_the_guest": 16}}}}, "DD-RSH-CAM": {"moments_and_shares": "Hirshfeld's and Voronoi's, in our DFT code", "nearest_atoms_of_the_replaced_atom_Å": {"Si": [1.89, 1.89, 1.89, 1.89]}, "by_charge": {"+3": {"nearest_atoms_Å": {"C": [2.11, 2.12, 2.12], "Si": [2.33, 2.33, 2.33]}, "guest_off_its_site_Å": 1.35, "largest_move_of_a_host_atom_Å": 0.42, "the_cell's_moment_μB": 0, "highest_filled_orbital": {"eV": 0.01, "percent_on_the_guest": 20}, "lowest_empty_orbital": {"eV": 2.35, "percent_on_the_guest": 23}}, "+2": {"nearest_atoms_Å": {"C": [2.25, 2.25, 2.26], "Si": [2.31, 2.31, 2.33, 2.73, 2.76, 2.76]}, "guest_off_its_site_Å": 1.13, "largest_move_of_a_host_atom_Å": 0.48, "the_cell's_moment_μB": 1, "moment_on_the_guest_μB": 0.4, "highest_filled_orbital": {"eV": 0.69, "percent_on_the_guest": 29}, "lowest_empty_orbital": {"eV": 2.1, "percent_on_the_guest": 24}}, "+1": {"nearest_atoms_Å": {"Si": [2.29, 2.29, 2.3, 2.71, 2.82, 2.83, 2.84], "C": [2.36, 2.36, 2.37]}, "guest_off_its_site_Å": 0.98, "largest_move_of_a_host_atom_Å": 0.5, "the_cell's_moment_μB": 0, "highest_filled_orbital": {"eV": 0.65, "percent_on_the_guest": 27}, "lowest_empty_orbital": {"eV": 3.07, "percent_on_the_guest": 14}}, "0": {"nearest_atoms_Å": {"Si": [2.28, 2.28, 2.3, 2.72, 2.75, 2.77, 2.81], "C": [2.3, 2.34, 2.36]}, "guest_off_its_site_Å": 1.05, "largest_move_of_a_host_atom_Å": 0.55, "the_cell's_moment_μB": 1, "moment_on_the_guest_μB": 0.32, "highest_filled_orbital": {"eV": 2.01, "percent_on_the_guest": 25}, "lowest_empty_orbital": {"eV": 3.11, "percent_on_the_guest": 11}}}}}, "structure": {"host": {"relaxed_in": "r²SCAN", "relaxed_by": "our DFT code", "cell": {"a": 4.357}, "sites": [["Si", "4a", 0, 0, 0], ["C", "4c", 0.25, 0.25, 0.25]], "starting_structure": "a measured one from the Crystallography Open Database"}, "defect_in_r²SCAN": {"supercell_vectors_Å": [[0.0, -4.357, 8.713], [8.713, 0.0, 4.357], [-4.357, 8.713, 0.0]], "the_16_nearest_atoms_from_the_guest_by_charge_Å": {"+3": [["C", -0.77, 1.42, 1.4], ["C", 1.41, 1.4, -0.79], ["C", 1.42, -0.79, 1.4], ["Si", 0.4, -2.27, 0.4], ["Si", 0.4, 0.4, -2.27], ["Si", -2.27, 0.4, 0.39], ["Si", 0.32, 0.33, 2.6], ["Si", 2.62, 0.31, 0.31], ["Si", 0.34, 2.62, 0.31], ["Si", -1.8, -1.79, -1.79], ["C", 1.49, -0.81, -3.04], ["C", -0.81, -3.05, 1.48], ["C", 1.48, -3.05, -0.8], ["C", -3.06, -0.8, 1.47], ["C", -0.81, 1.48, -3.06], ["C", -3.05, 1.49, -0.81]], "+2": [["C", 1.55, -0.65, 1.53], ["C", -0.65, 1.56, 1.52], ["C", 1.55, 1.54, -0.67], ["Si", 0.62, -2.14, 0.61], ["Si", -2.14, 0.63, 0.6], ["Si", 0.61, 0.63, -2.16], ["Si", 0.45, 0.47, 2.67], ["Si", 2.7, 0.45, 0.43], ["Si", 0.46, 2.71, 0.43], ["Si", -1.65, -1.62, -1.65], ["C", -0.68, -2.9, 1.62], ["C", 1.63, -2.91, -0.68], ["C", -2.92, -0.65, 1.61], ["C", 1.63, -0.67, -2.92], ["C", -2.92, 1.64, -0.68], ["C", -0.68, 1.63, -2.93]], "+1": [["Si", -2.04, -0.73, -0.75], ["Si", 0.74, 2.05, -0.75], ["Si", 0.76, -0.74, 2.04], ["C", -0.57, -1.64, -1.64], ["C", 1.64, -1.64, 0.56], ["C", 1.63, 0.57, -1.65], ["Si", -1.55, 1.57, 1.55], ["Si", 2.74, -0.52, -0.55], ["Si", 0.53, -2.75, -0.53], ["Si", 0.53, -0.54, -2.75], ["C", -2.81, -1.71, 0.58], ["C", -0.58, -1.71, 2.82], ["C", 1.73, 0.6, 2.81], ["C", 1.72, 2.84, 0.56], ["C", -2.83, 0.59, -1.73], ["C", -0.58, 2.84, -1.73]]}}}, "notes": {"on all the methods": ["Charges from +5 to −1 were calculated, in a supercell of 72 atoms whose images lie 9.7 Å apart. There, at one mean-value k-point, away from Γ, VASP relaxed 98 defect structures with PBEsol, and then, with r²SCAN, the best at each charge that the defect held. A relaxation stops, often at its first step in the second functional, once it is predicted to gain under 4 meV more in the first or 8 meV in the second (16 after its first step), and that gain is counted. One that runs out of steps may have up to 50 meV left. The size correction (after Kumagai and Oba) uses a static permittivity of 9.9. Of the structures in PBEsol, 60 began from random distortions, at charges of +3, +2, +1, 0 and −1. Where PBEsol left other forms near the best there, the lowest few were relaxed in r²SCAN too. Last, three in PBEsol began from the best structure of a nearby charge. That stage found no clearly lower state that is counted. Its best at +5 was so far from stable in PBEsol that it was taken no further.", "Only the nearest neighbours are listed, so longer bonds may be left out.", "Every value leaves out spin–orbit coupling, which in r²SCAN hardly changes the host's gap.", "The host was relaxed with its symmetry kept. On a coarser k-mesh that both codes took, VASP's gap with the supercell's PAW files differs from our DFT code's in HSE06 by +0.004 eV (+0.2%), and in DD-RSH-CAM by +0.025 eV (+1.0%).", "DD-RSH-CAM's share of exact exchange comes from the electronic permittivity in r²SCAN, and wasn't made self-consistent. Fitted to the screening in the random-phase approximation on r²SCAN's bands, its inverse range is 1.45 Å⁻¹.", "The search can still miss a lower structure. In 91 settled defects of a random sample, twelve further random starting structures at each charge that they held lowered the least energy at some Fermi level by over 0.1 eV in 11, in r²SCAN's first supercell. The median of those falls was 0.4 eV (17% of the gap), and the largest 1.9 eV. Counting unstable charges too, 27 of 424 states fell by over 0.1 eV. This record's values include no such further random structures.", "To scale any error here, 0.1 eV is 4.5% of this crystal's gap in HSE06. The tests and other runs of ours that the methods' notes cite mostly used earlier builds of the programs."], "on r²SCAN": ["Aligned by the mean electrostatic potential, HSE06's valence-band top lies 0.49 eV below r²SCAN's, and its conduction-band bottom 0.01 eV above r²SCAN's, whose gap is 1.72 eV with the supercell's settings. Unless it is said below, a deep level stays put while those edges move, so its depth changes by that edge's shift.", "With r²SCAN, VASP also relaxed the states that are stable or nearly so in a larger supercell, of 144 atoms whose images lie 12.7 Å apart, and corrected them likewise. That changed their energies by 0.00 eV at +3, +0.03 eV at +2, +0.08 eV at +1 and +0.07 eV at 0. The results include those changes, while the structures and the relaxation that follows a capture are the first cell's. Any other charge takes the change of the nearest one that was repeated. Counting from the valence-band top, the first cell alone gave (+3/+2) at 0.64 eV; (+2/+1) at 0.80 eV; (+1/0) shallow, about 0.041 eV from the conduction-band bottom by a hydrogen-like model.", "The level (+1/0) is shallow: no deeper state of its electron was found by a search that began in PBEsol, and a hydrogen-like model with a calculated band mass of 0.29 free-electron masses binds it by roughly 0.041 eV. No negative state was found to be stable in the gap (though the crossing (+1/−1) lies only 0.21 eV inside the conduction band).", "At a charge of +1, it has 4 Si at 2.29 to 2.70 Å and 3 C at 2.38 Å, where C had 4 Si at 1.89 Å, and lies 1.0 Å off the site. At a charge of +2, with one unpaired electron and 57% of the atoms' spin on one Nb, it has 3 C at 2.28 Å and 5 Si at 2.31 to 2.77 Å, where C had 4 Si at 1.89 Å (of which 1 Si is now 2.84 Å away), and lies 1.1 Å off the site. At a charge of +3, it has 3 C at 2.14 Å and 3 Si at 2.34 Å, where C had 4 Si at 1.89 Å (of which 1 Si is now 3.10 Å away), and lies 1.3 Å off the site.", "At a charge of −1 it or the atoms near it can rearrange, but the best such structure that was found misses being stable by 0.46 eV where it comes nearest: it has 3 C at 2.28 to 2.54 Å and 4 Si at 2.30 to 2.65 Å, where C had 4 Si at 1.89 Å, and lies 1.0 Å off the site, and one Si atom has moved 1.0 Å away from the defect's site.", "At a charge of +2 the defect can capture an electron from the conduction-band bottom, which frees 1.37 eV. The atoms then move, by 1.6 amu^½ Å in mass-weighted distance, and give 0.39 eV to phonons, so the emission peaks at 0.98 eV. Of that relaxation, 0.10 eV is the correction for the cell's size, mostly for the ions' polarisation beyond it. The motion and its forces are only those within the cell. By the forces that set off that motion, the phonons' mean energy is 56 meV, and so the Huang–Rhys factor is 6.9. That makes the band 0.35 eV wide at half its height in the cold, and 0.39 eV at 300 K. The two states' parabolas cross 0.63 eV up, which is the classical barrier to capture without light. Any error in HSE06's gap passes into these energies. The two charges' structures weren't found in matching places and orientations, and copies that are alike in the crystal can differ in energy in this supercell at its one k-point. So the final state was relaxed again from its copy nearest the initial structure, and ended 0.06 eV higher. The forces lead towards that copy, so the relaxation and distance above are to it. Stiff modes rule the phonons' mean energy, so the Huang–Rhys factor is a lower bound. This isn't the light of a transition within Nb's own d or f shells, which wasn't calculated. In our tests of an earlier version of this method in GaN, emission peaks were 0.15 to 0.9 eV too low, or 4 to 26% of its gap.", "Where Nb has a partly filled d or f shell, its levels are less sure, since r²SCAN misplaces such a shell.", "The supercell's shape and volume were held, and the strain around this Nb reaches its images, so the formation energies may be too high or too low.", "The size correction reaches 4.0 eV in the first supercell, so the energy at a charge of +4 and +3 is less sure. The charge +2 is stable by only 0.10 eV, which is within this method's error, so it may not be stable at all.", "The chemical potentials rest on energies at 0 K in r²SCAN, by our DFT code, of the elements, the host and any competing phases, each relaxed within its symmetry and searched for lower magnetic states in small cells. Those phases were picked from lists of known and predicted crystals by earlier calculations and learned potentials' estimates, so one may have been missed. Unmeasured cells that seem to be only the host with a little of the guest weren't counted.", "The potentials depend on a compound of which our lists have no measured structure. If it isn't really so stable, the defect would usually cost less."], "on HSE06": ["Our DFT code then relaxed the perfect cell and seven of the defect's structures in HSE06, on the same lattice. The perfect cell's atoms hardly moved. The valence-band top is the perfect cell's highest level, moved by HSE06's step from its k-point to the true top, and the gap of 2.2 eV is HSE06's by our DFT code.", "At each structure's end our DFT code searched for a lower electronic state, with the net spin free. The atoms were held in that search, so it can miss a state that is lower only once they have moved. For the states that count it found none more than 0.03 eV lower.", "With r²SCAN, VASP also relaxed the states that are stable or nearly so in a larger supercell, of 144 atoms whose images lie 12.7 Å apart, and corrected them likewise. That changed their energies by 0.00 eV at +3, +0.03 eV at +2, +0.08 eV at +1 and +0.07 eV at 0. HSE06 wasn't run in that cell, and its energies at those charges are given the same changes. Any other charge takes the change of the nearest one that was repeated.", "As the Fermi level rises through the gap, the defect's charge goes from +3 to +2, then +1, then 0. (+3/+2) lies 0.58 eV above the valence-band top and 1.65 eV below the conduction-band bottom. (+2/+1) lies 0.73 eV above the valence-band top and 1.50 eV below the conduction-band bottom. (+1/0) is shallow: no deeper state of its electron was found, and a hydrogen-like model with a calculated band mass of 0.29 free-electron masses binds it by roughly 0.041 eV. No negative state was found to be stable in the gap (though the crossing (+1/−1) lies only 0.14 eV inside the conduction band).", "Counting from the valence-band top, the study from r²SCAN's energies, in the same gap, has (+3/+2) at 0.67 eV; (+2/+1) at 0.86 eV; (+1/0) shallow, about 0.041 eV from the conduction-band bottom by a hydrogen-like model.", "At a charge of +1, it has 4 Si at 2.28 to 2.71 Å and 3 C at 2.36 Å, where C had 4 Si at 1.89 Å, and lies 1.0 Å off the site. At a charge of +2, with one unpaired electron and 40% of the atoms' spin on one Nb, it has 3 C at 2.25 Å and 4 Si at 2.31 to 2.73 Å, where C had 4 Si at 1.89 Å (of which 1 Si is now 2.85 Å away), and lies 1.1 Å off the site. At a charge of +3, it has 3 C at 2.12 Å and 3 Si at 2.33 Å, where C had 4 Si at 1.89 Å (of which 1 Si is now 3.10 Å away), and lies 1.3 Å off the site.", "At a charge of −1 it can rearrange, but the best such structure that was found misses being stable by 0.32 eV where it comes nearest: it has 3 C at 2.28 to 2.55 Å and 4 Si at 2.30 to 2.64 Å, where C had 4 Si at 1.89 Å, and lies 1.0 Å off the site, and one Si atom has moved 1.0 Å away from the defect's site.", "The defect's own relaxation in HSE06 gained 0.04 eV at +4, 0.01 eV at +3, 0.01 eV at +2, 0.01 eV at +1, 0.01 eV at 0 and 0.01 eV at −1.", "At a charge of +2 the defect can capture an electron from the conduction-band bottom, which frees 1.50 eV. The atoms then move, by 1.8 amu^½ Å in mass-weighted distance, and give 0.42 eV to phonons, so the emission peaks at 1.07 eV. Of that relaxation, 0.10 eV is the correction for the cell's size, mostly for the ions' polarisation beyond it. The motion and its forces are only those within the cell. By the forces that set off that motion, the phonons' mean energy is 58 meV, and so the Huang–Rhys factor is 7.3. That makes the band 0.37 eV wide at half its height in the cold, and 0.41 eV at 300 K. The two states' parabolas cross 0.68 eV up, which is the classical barrier to capture without light. Any error in HSE06's gap passes into these energies. The two charges' structures weren't found in matching places and orientations, and copies that are alike in the crystal can differ in energy in this supercell at its one k-point. So the final state was relaxed again from its copy nearest the initial structure, and ended 0.06 eV higher. The forces lead towards that copy, so the relaxation and distance above are to it. Stiff modes rule the phonons' mean energy, so the Huang–Rhys factor is a lower bound. This isn't the light of a transition within Nb's own d or f shells, which wasn't calculated. This hybrid's light, as it's calculated here, wasn't checked against measurement.", "Where Nb has a partly filled d or f shell, its levels are less sure, since its starting structures and spins come from semilocal functionals, and a hybrid too can misplace such a shell.", "A shallow level's depth isn't the hybrid's own, since the model takes the mass and permittivity that the study in r²SCAN used. The charge +2 is stable by only 0.08 eV, which is within this method's error, so it may not be stable at all."], "on DD-RSH-CAM": ["Our DFT code then relaxed the perfect cell and seven of the defect's structures in DD-RSH-CAM, on the same lattice. The perfect cell's atoms hardly moved. The valence-band top is the perfect cell's highest level, moved by DD-RSH-CAM's step from its k-point to the true top, and the gap of 2.4 eV is DD-RSH-CAM's by our DFT code. DD-RSH-CAM's share of exact exchange falls from 100% at short range to 15% at long range, which is the inverse of the crystal's electronic permittivity, and is half way between at 0.3 Å.", "A carrier that is widely spread in r²SCAN isn't shown to be localised in the hybrid. Such an electron's level is less sure, and for interstitial 3d metals in Si has come out too shallow.", "At each structure's end our DFT code searched for a lower electronic state, with the net spin free. The atoms were held in that search, so it can miss a state that is lower only once they have moved. For the states that count it found none more than 0.03 eV lower.", "With r²SCAN, VASP also relaxed the states that are stable or nearly so in a larger supercell, of 144 atoms whose images lie 12.7 Å apart, and corrected them likewise. That changed their energies by 0.00 eV at +3, +0.03 eV at +2, +0.08 eV at +1 and +0.07 eV at 0. DD-RSH-CAM wasn't run in that cell, and its energies at those charges are given the same changes. Any other charge takes the change of the nearest one that was repeated.", "As the Fermi level rises through the gap, the defect's charge goes from +3 to +2, then +1, then 0. (+3/+2) lies 0.72 eV above the valence-band top and 1.73 eV below the conduction-band bottom. (+2/+1) lies 0.86 eV above the valence-band top and 1.58 eV below the conduction-band bottom. (+1/0) lies 2.39 eV above the valence-band top and 0.05 eV below the conduction-band bottom. No negative state was found to be stable in the gap (though the crossing (0/−1) lies only 0.13 eV inside the conduction band).", "Counting from the valence-band top, the study from r²SCAN's energies, in HSE06's gap of 2.2 eV, has (+3/+2) at 0.67 eV; (+2/+1) at 0.86 eV; (+1/0) shallow, about 0.041 eV from the conduction-band bottom by a hydrogen-like model. That puts (+3/+2) 1.56 eV and (+2/+1) 1.37 eV below HSE06's conduction-band bottom.", "At a charge of +1, it has 4 Si at 2.29 to 2.71 Å and 3 C at 2.36 Å, where C had 4 Si at 1.89 Å, and lies 1.0 Å off the site. At a charge of +2, with one unpaired electron and 40% of the atoms' spin on one Nb, it has 3 C at 2.26 Å and 4 Si at 2.31 to 2.73 Å, where C had 4 Si at 1.89 Å (of which 1 Si is now 2.86 Å away), and lies 1.1 Å off the site. At a charge of 0, with one unpaired electron and 32% of the atoms' spin on one Nb, it has 6 Si at 2.28 to 2.77 Å and 3 C at 2.30 to 2.36 Å, where C had 4 Si at 1.89 Å, and lies 1.1 Å off the site. At a charge of +3, it has 3 C at 2.12 Å and 3 Si at 2.33 Å, where C had 4 Si at 1.89 Å (of which 1 Si is now 3.11 Å away), and lies 1.3 Å off the site.", "At a charge of −1 it can rearrange, but the best such structure that was found misses being stable by 0.13 eV where it comes nearest: it has 3 C at 2.28 to 2.55 Å and 4 Si at 2.30 to 2.64 Å, where C had 4 Si at 1.89 Å, and lies 1.0 Å off the site, and one Si atom has moved 1.0 Å away from the defect's site.", "The defect's own relaxation in DD-RSH-CAM gained 0.04 eV at +4, 0.01 eV at +3, 0.01 eV at +2, 0.01 eV at +1, 0.01 eV at 0 and 0.01 eV at −1.", "At a charge of +2 the defect can capture an electron from the conduction-band bottom, which frees 1.58 eV. The atoms then move, by 1.8 amu^½ Å in mass-weighted distance, and give 0.42 eV to phonons, so the emission peaks at 1.16 eV. Of that relaxation, 0.10 eV is the correction for the cell's size, mostly for the ions' polarisation beyond it. The motion and its forces are only those within the cell. By the forces that set off that motion, the phonons' mean energy is 57 meV, and so the Huang–Rhys factor is 7.5. That makes the band 0.36 eV wide at half its height in the cold, and 0.41 eV at 300 K. The two states' parabolas cross 0.80 eV up, which is the classical barrier to capture without light. Any error in DD-RSH-CAM's gap passes into these energies. The two charges' structures weren't found in matching places and orientations, and copies that are alike in the crystal can differ in energy in this supercell at its one k-point. So the final state was relaxed again from its copy nearest the initial structure, and ended 0.06 eV higher. The forces lead towards that copy, so the relaxation and distance above are to it. Stiff modes rule the phonons' mean energy, so the Huang–Rhys factor is a lower bound. This isn't the light of a transition within Nb's own d or f shells, which wasn't calculated. This hybrid's light, as it's calculated here, wasn't checked against measurement.", "Where Nb has a partly filled d or f shell, its levels are less sure, since its starting structures and spins come from semilocal functionals, and a hybrid too can misplace such a shell.", "The charge +2 is stable by only 0.07 eV, which is within this method's error, so it may not be stable at all."]}, "run_times": ["HSE06 single point, with a search for lower states, in our DFT code (72 atoms): 85 s on 8 vCPUs (AMD EPYC).", "HSE06 relaxation, with a search for lower states, in our DFT code, 3 runs (72 atoms): 34 to 247 s each on 8 vCPUs (AMD EPYC, Intel Xeon).", "HSE06 band edges of the host in our DFT code (2 atoms): 5 s on 16 vCPUs (AMD EPYC).", "HSE06 relaxation, with a search for lower states, in our DFT code, 6 runs (72 atoms): 11 to 18 s each on one H200.", "DD-RSH-CAM single point, with a search for lower states, in our DFT code (72 atoms): 107 s on 8 vCPUs (AMD EPYC).", "DD-RSH-CAM relaxation, with a search for lower states, in our DFT code, 3 runs (72 atoms): 48 to 542 s each on 8 vCPUs (AMD EPYC, Intel Xeon).", "DD-RSH-CAM band edges of the host in our DFT code (2 atoms): 7 s on 16 vCPUs (AMD EPYC).", "DD-RSH-CAM relaxation, with a search for lower states, in our DFT code, 6 runs (72 atoms): 18 to 43 s each on one H200.", "HSE06 single point, with a search for lower states, in our DFT code (72 atoms): 8 s on one H200.", "DD-RSH-CAM single point, with a search for lower states, in our DFT code (72 atoms): 16 s on one H200.", "HSE06 single point of a reference in our DFT code, 2 runs (1 to 4 atoms): 13 to 16 s each on 8 vCPUs (AMD EPYC).", "r²SCAN single point, with a search for lower states, in our DFT code, 4 runs (72 atoms): 36 to 76 s each on 8 vCPUs (AMD EPYC).", "r²SCAN single point of a reference in our DFT code, 2 runs (1 to 4 atoms): 4 s each on 8 vCPUs (AMD EPYC).", "G₀W₀ of the host in our DFT code (2 atoms): 5 s on 16 vCPUs (AMD EPYC).", "G₀W₀ of a doped supercell in our DFT code, 2 runs (72 atoms): 29 s each on 16 vCPUs (Intel Xeon)."]}